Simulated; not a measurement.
{"film": "Cu", "face": "Cu(111)", "precursor": "Cu(hfac)2", "co_reactants": ["N2O"], "abbreviations": {"Hhfac": "hexafluoroacetylacetone (enol), C5H2O2F6", "hfac": "hexafluoroacetylacetonate, C5HO2F6"}, "about": "A calculated cycle of thermal atomic layer deposition (ALD), in growth on one face of the film itself, so it says nothing of nucleation on another material. Its values are calculated, and use a measurement only where they say so. The precursor and the process may never have been tried, and volatility wasn't calculated. * marks an adsorbed species, (g) a gas and (s) a solid. Formulas show which atoms are joined, and no multiple bonds.", "caveat": "In rev-vdW-DF2's tests of this slab with Cl, CO and an adatom, a finer k-mesh than the energies' moved an energy of adsorption by up to 0.02 eV (1.4%), a wider cell (where the site was the same) by 0.03 eV (2.2%), and more held layers by 0.04 eV (3.0%), where the percentages are of those energies' mean size.", "series": ["Thermal ALD on Cu(111) with N2O, in which the metal's precursor changes", "Thermal ALD on Cu(111) from Cu(hfac)2, in which the co-reactant changes", "Thermal ALD from Cu(hfac)2 and N2O, in which the film or its face changes"], "conditions": "Cu(hfac)2 at 10 Pa for 2 s, then N2O at 100 Pa for 10 s, each followed by 5 s in vacuum.", "method": {"slab": "The slab was cut from the crystal at rev-vdW-DF2's lattice (a = 3.608 Å), and is 6.2 Å thick, with its lowest 50% of atoms held.", "dft": "Plane-wave PAW DFT in our DFT code. Each adsorbed fragment and each step was calculated alone on a slab about 11 to 14 Å wide. Learned potentials proposed poses and paths, and rev-vdW-DF2 gave the structures and the adsorbates' harmonic vibrations. r²SCAN+rVV10, optB88-vdW and RPBE are single points on those. optB88-vdW is close kin to rev-vdW-DF2, so their agreement shows little. RPBE has no dispersion, and can leave a molecule unbound on those structures, which acts as a false barrier to its landing, so its kinetics means little for bulky precursors.", "network": "The steps were listed by rule: the loss of each ligand, the scissions of small fragments, chosen transfers of H and of ligands, and the ways to volatile products. A step outside that list may be faster. A metal complex or silane that any of our cycles doses is taken only in the pose in which it lands, even where a step makes it on the face. Some have a form that is lower by 0.2 to about 2 eV, so such a step can be far too slow. A larger ligand breaks down only by the one or two routes that a rough search with the learned potential PET-MAD found easiest, and takes H in one order. That choice matters: for one Ru precursor, adding other cycles' carbon fragments cut the growth 7 to 600 times, and the precursor's own deposition thousands of times.", "rates": "Harmonic transition-state theory, on the adsorbates' own modes less a saddle's lowest, with those under 50 cm⁻¹ raised to that, and ideal gases with their full entropy. There's no tunnelling, and equivalent paths count once. Diffusion and a molecule's landing in its adsorbed state are assumed to have no barrier. An atom joins or leaves a solid, with no barrier, as a bare adatom. On a flat face a lone one usually lies well above the solid, so the last ligand may leave more easily at a real step or island. A metal atom can also do so with one of the face's O, as at a kink, and in a further run with one halogen. Either can give etching, which may or may not be real. Where DFT's layers of a compound film's own elements, or of Al or Zn, gather into islands, atoms also pass straight between those and the solids, which can speed etching as well as growth, though a step's values are a lone adatom's. Other atoms first have to leave theirs.", "simulation": "Our own mean-field rate equations, with 15 sites a nm² and nothing fitted to measurements, ran from the clean face for up to 100 cycles. Residues can go on building up for thousands, so even a growth that isn't marked as still changing may later fall, or stop. By-products never return, one with a metal, Si or B but no C or H leaves no faster than its vapour pressure in that functional allows (where it isn't also a reactant, and the calculated solids and 100 Pa of O2 can make it up; RPBE's is often many powers of ten above the others', and can give false etching), and the face keeps its structure. In a cycle, residues stay on top and block the face, and a solid that their chemical potentials favour is only noted. The precursor was also run by itself, on the steps that all its cycles on this face share, and once more with its metal's carbides, nitrides, oxides and phosphides free to grow and one atomic layer of the film within reach. Any carbon of its own can also become graphite, with no barrier, in a third such run, and in no other. In those three its own O, and its N except on a nitride, are crowded as its other fragments are. No other solid has a surface of its own, so the model can miss the growth of an oxide that ends a real window. The cycles ended sooner only where they repeated exactly, or were very slow to integrate. Any others are marked as still changing if their deposit varied by over 5% plus 0.005 atoms a nm² in the last 30, unless they swing. A swing's mean can depend on the time steps. Bare foreign adatoms that are under 1e-20 a site name no solid, unless the face also holds islands of them, or bare carbon chains.", "crowding": "A fragment's binding weakens as in DFT's layers of it, or of one with the same two or more atoms other than H, and steeply beyond the densest, which a small cell can make too sharp for a large ligand. Any other, and NH3, is raised by the layer's spreading pressure times its van der Waals footprint, and if it's volatile by at most its binding. Any attraction in DFT's layers is left out, unless single atoms gather into islands. A gas with a calculated vapour pressure counts as volatile above 1e-4 Pa, a sharp switch that can itself start or stop the growth. Only this cycle's own layers lend their curves, so another cycle on this face may crowd the same fragment differently. A molecule that may lie on top of the layer takes almost no room, so one that evaporates slowly can pile up past a layer. A metal complex's saddle is raised as its reactants are, and any other by the mean of its two sides. There are no hydrogen bonds between unlike species, so NH3 and H2O are hindered too much. In 5678 of our rev-vdW-DF2 calculations of a fragment or a saddle in a layer of another, made after this rule was chosen, the mean rise was 0.52 eV, and 0.80 eV by this rule, whose mean error was 0.50 eV (77% of the rises' mean size). 40% of those layers were of O, CO, Cl or F, and 75% on pure metals. A full layer can jam, since a step's products need their whole size in it, which can give a false lack of growth. Growth can be very sensitive to those sizes: making one residue 7% smaller cut one cycle's a hundredfold, and giving fragments that differ only in H their own sizes, in place of one, moved some onsets by over 200 K, in several functionals alike. The model also assumes that H crowds only H, that bare metal atoms crowd only each other, that a co-reactant's own O, N, halogen, Si, B, Al or Zn species crowd only each other (but for O beside a halide or oxide precursor), and that all the rest crowd each other. In DFT's layers those groups do crowd each other. The assumption stands in for a real layer's defects and for reactions on top of it, so the groups' amounts can add up to more than a real face holds. One further run has a single group. Where a layer was calculated in two cells, and its lone fragment binds more strongly in the wider one than in the narrower, that gain is left out, as is any smaller repulsion."}, "checks_against_measurements": ["This model missed our pass mark against published processes (70% of each outcome right, and temperatures within 50 K, better than guessing their median and 75% in order). So did an earlier version, whose cases guided its changes. It ran at its own doses, on flat faces, and is fitted to no case, but wasn't built blind to any. Growth counted, self-limited or not, at any temperature that the paper tried, unless one foreign solid stayed favoured. The figures are rev-vdW-DF2's. Its new cases are too few for a pass. Of 6 processes that grew the metal, it grew it in 3, but all of those are just old cases with one more dose. In 6 that grew an oxide or a nitride, it grew no metal, but nothing else either. For 7 precursors, its temperatures of decomposition were a mean 219 K from the published ones (42% of the absolute temperature; +162 K with its sign), or 120 K (23%; +40 K) if their carbon can become graphite, against 85 K for guessing their median. Many of the published ones are only upper bounds, and one is disputed. On the old cases, which are no test of the changes, it grew the metal in 19 of the 24 that did (RPBE in 4, and rev-vdW-DF2 in 2 if every adsorbate crowds every other), and wrongly in 3 of the 11 that didn't. It was off by 78 K (16%; +58 K) in 18 lowest reported temperatures of growth, against 47 K for guessing, and by 267 K (50%; +255 K) in 8 of decomposition, or 126 K (24%; +37 K) with graphite, against 86 K. Temperatures outside 50 to 650 °C count as those ends, and without graphite 9 of the 15 precursors didn't decompose below 650 °C. Most of the processes that grew the metal burn the ligands of Ru, Rh or Ir, and none confirms the model's growth from a chloride, or of a silicide or an aluminide.", "The model also missed our pass mark on published processes for Co, Cu, Ni, Pt, W and four nitrides, with no silicide or aluminide among them. They were listed beforehand, but the model was then changed after runs on closely related cycles, and a few weren't calculated. In rev-vdW-DF2 it grew the metal in 13 of 15 that did (7 if every adsorbate crowds every other, and 4 in RPBE), though two of those were only a Cu precursor's own decomposition. The count stayed at 13 until more of nitrogen's steps were added, which made it 14, but that came after these results had been seen, so the gain is no test. It grew the metal in just 2 of 12 more that had been set aside as poorer tests. It grew a conducting nitride in 2 of 10 that did, and only from 450 °C. Of 28 that gave an oxide, another nitride or nothing, it wrongly grew the conductor in 11 (4 with that crowding), and nothing in 14. With O₂ or O₃ as the only co-reactant, all 12 processes of Co, Cu, Ni and W really gave oxides, but it gave the metal in 7. It was off by a mean 122 K (23% of the absolute temperature; +89 K with its sign) in 11 lowest reported temperatures of growth, most of all on the nitrides, against 79 K for guessing their median. In 11 temperatures of decomposition, many only bounds and none on Cu or Ni, it was off by 264 K (51%; +264 K), or 135 K (26%; +84 K) with graphite, against 66 K. Those figures count as 650 °C the 2 that didn't grow below that, and the 7 that didn't decompose (1 with graphite).", "Against the tabulated enthalpies of 26 whole reactions of 12 precursors (halides, carbonyls and RuO₄), for each molecule of precursor, the mean absolute error was 1.57 eV (47% of the mean size) in rev-vdW-DF2, 1.59 (47%) in r²SCAN+rVV10, 1.94 (57%) in optB88-vdW and 1.76 (52%) in RPBE. Every one was too far uphill in every method, so the methods' spread doesn't show this error. VASP repeated three of them in all but RPBE, and was a further 0.05 to 0.36 eV uphill (2% to 13% of the error). In rev-vdW-DF2, 93 differences between them of over 0.3 eV (5.1 on average) were 15% off, and 95% had the right sign. So rev-vdW-DF2 missed our pass mark (0.5 eV and 15%). For 3 that burn two precursors' ligands, the mean absolute error was 5.53 eV (8.9% of the mean size) in rev-vdW-DF2, 4.46 (7.1%) in r²SCAN+rVV10, 5.67 (9.1%) in optB88-vdW and 4.88 (7.8%) in RPBE. So rev-vdW-DF2 missed our pass mark (the same).", "Against 15 barriers of small molecules on Ru, Rh, Ir and NiAl, derived from measurements (three are those of functionals that match molecular beams, one of them RPBE), the mean absolute error was 0.41 eV (46% of the mean size) in rev-vdW-DF2, 0.50 (55%) in r²SCAN+rVV10, 0.35 (39%) in optB88-vdW and 0.16 (18%) in RPBE. On average rev-vdW-DF2 put the 7 from the gas 0.56 eV (77%) too low, the 5 splittings on the surface 0.29 eV (31%) too low and the 3 recombinations 0.28 eV (22%) too high. In rev-vdW-DF2, 29 differences between them of over 0.2 eV (0.87 on average) were 58% off, and 86% had the right sign. So rev-vdW-DF2 missed our pass mark (0.2 eV and 25%, with differences under 50% off and 85% right in sign). RPBE met it. Trends between faces are barely tested. No measured case had a halogen, a precursor or a large ligand, or was on Mo or a silicide.", "Against 9 binding energies of H, O and small molecules on Ru, Rh and Ir, derived from measurements, the mean absolute error was 0.33 eV (29% of the mean size) in rev-vdW-DF2, 0.49 (43%) in r²SCAN+rVV10, 0.33 (29%) in optB88-vdW and 0.29 (25%) in RPBE. In rev-vdW-DF2, all of them were too strong. RPBE's error is mostly that of NH₃ and two alkanes, which it binds too weakly or not at all. In rev-vdW-DF2, 7 differences between them of over 0.2 eV (0.61 on average) were 25% off, and 100% had the right sign. So rev-vdW-DF2 missed our pass mark (0.2 eV and 25%, with differences under 50% off and 85% right in sign). Trends between faces are barely tested. No measured case had a halogen, a precursor or a large ligand, or was on Mo or a compound."], "this_network": {"fragments": 120, "steps": {"with a saddle": 188, "with an estimated top": 2, "dropped, since a fragment of theirs falls apart by itself": 1}, "layers": 18}, "how_steps_are_given": "Each functional's list is the reaction energy and the barrier (electronic, in eV), and log10 of the rate constant per second at 200, 300 and 400 °C. All are for the bare face, and count from reactants that lie apart, so crowding changes them. A rate is the constant times each reactant's coverage, and a landing's is for one site at its dose's pressure. The bonds and the prefactor are rev-vdW-DF2's, and the prefactor goes with the electronic barrier at 300 °C. The lists of fastest steps rank only scissions, chosen transfers and desorption, and not additions or most other reverse steps, which may be faster.", "cycle": {"simulation": "rev-vdW-DF2's at 650 °C", "outcome": "self-limited growth", "its last cycle's balance for each Cu atom, to two figures, without traces but with side reactions, which an endless supply of gas can make huge": "Cu(hfac)2(g) + 130 N2O(g) → Cu(s) + 2.4 CF4(g) + 0.18 CF2O(g) + 3.9 CO2(g) + 3.5 CO(g) + 130 N2(g) + 61 O2(g) + 2 HF(g)", "route": "One closed route along that cycle's net flows, for one unit of Cu. Others run beside it, so its net reaction needn't be the balance.", "net": {"reaction": "Cu(hfac)2(g) + 7 N2O(g) → Cu(s) + 5/2 CF4(g) + 7/2 CO2(g) + 4 CO(g) + 7 N2(g) + 2 HF(g)", "electronic energy, and free energy at 200, 300 and 400 °C with each gas at 1 bar, in eV": {"rev-vdW-DF2": [-15.23, -24.09, -25.76, -27.43], "r²SCAN+rVV10": [-15.46, -24.31, -25.99, -27.66], "optB88-vdW": [-15.95, -24.8, -26.47, -28.15], "RPBE": [-17.57, -26.42, -28.09, -29.77]}, "agreement": "The functionals agree on the sign at 300 °C, where they differ by up to 2.33 eV, or 9% of its mean size.", "by_other_methods": {"about": "Enthalpy at 298 K, partly from measurement. The gases and the solid's free atoms are in each method, in Gaussians, with rev-vdW-DF2's vibrations. The atoms condense by their elements' measured enthalpies of sublimation (CRC Handbook, 2000), and a compound forms from its elements in rev-vdW-DF2. It has no spin–orbit coupling, whose lowering of a heavy atom would put deposition further downhill. No rate or simulation uses it. Against the tabulated enthalpies of 12 reductions of gaseous halides and oxides by H₂, the mean absolute error was 0.46 eV (20% of the mean size) in ωB97M-V, 0.55 (23%) in ωB97M(2) and 0.35 (15%) in CCSD(T). So ωB97M-V missed our pass mark (0.5 eV and 15%). On the 26 reactions by which the slabs' methods were checked, the mean absolute error was 0.72 eV (21% of the mean size) in ωB97M-V, 0.85 (25%) in ωB97M(2) and 0.32 (9.4%) in CCSD(T). On the 3 that burn ligands, the mean absolute error was 1.68 eV (2.7% of the mean size) in ωB97M-V, 1.68 (2.7%) in ωB97M(2) and 0.32 (2.1%) in CCSD(T) (on the 1 that gave a value). No scored case had Rh or Ir.", "enthalpy_at_25_°C_eV": {"ωB97M-V": -21.99, "ωB97M(2)": -22.19}}}, "doses": [{"dose": "Cu(hfac)2", "sum": "Cu(hfac)2(g) → Cu(s) + 5/2 CF4(g) + 4 CO(g) + 2 HF(g) + 7/4 C2*", "steps": [{"step": "Cu(hfac)2(g) → Cu(hfac)2*", "rev-vdW-DF2": [-1.65, 0.0, 3.6, 3.5, 3.5], "r²SCAN+rVV10": [-2.08, 0.0, 3.6, 3.5, 3.5], "optB88-vdW": [-2.04, 0.0, 3.6, 3.5, 3.5], "RPBE": [0.42, 0.42, -5.9, -4.9, -4.2]}, {"step": "Cu(hfac)2* → Cu(hfac)* + hfac*", "rev-vdW-DF2": [0.04, 0.1, 11.5, 11.7, 11.9], "r²SCAN+rVV10": [-0.01, 0.11, 11.4, 11.6, 11.8], "optB88-vdW": [0.16, 0.16, 11.6, 11.8, 11.9], "RPBE": [-0.17, 0.04, 12.1, 12.2, 12.3], "bonds_at_the_saddle": "Cu–O 2.46 Å", "log10_prefactor": 12.6}, {"step": "Cu(hfac)* → Cu* + hfac*", "rev-vdW-DF2": [0.62, 0.69, 5.7, 7.0, 7.9], "r²SCAN+rVV10": [0.56, 0.67, 5.9, 7.1, 8.0], "optB88-vdW": [0.59, 0.63, 6.4, 7.5, 8.3], "RPBE": [1.07, 1.07, 1.6, 3.6, 5.0], "bonds_at_the_saddle": "Cu–O 3.89 Å", "log10_prefactor": 13.0}, {"step": "hfac* → CF3C(O)CC(CF3)O* + H*", "times": "2", "rev-vdW-DF2": [0.37, 1.15, 1.7, 3.6, 4.9], "r²SCAN+rVV10": [0.22, 1.15, 1.8, 3.6, 4.9], "optB88-vdW": [0.46, 1.26, 0.6, 2.6, 4.1], "RPBE": [0.62, 1.3, 0.2, 2.3, 3.8], "bonds_at_the_saddle": "C–H 1.70 Å", "log10_prefactor": 13.7}, {"step": "CF3C(O)CC(CF3)O* → CF2C(O)CC(CF3)O* + F*", "times": "2", "rev-vdW-DF2": [0.59, 0.94, 3.6, 5.3, 6.5], "r²SCAN+rVV10": [0.36, 0.93, 3.6, 5.3, 6.5], "optB88-vdW": [0.58, 0.91, 3.9, 5.5, 6.7], "RPBE": [0.94, 1.16, 1.2, 3.3, 4.8], "bonds_at_the_saddle": "C–F 1.98 Å", "log10_prefactor": 13.5}, {"step": "CF2C(O)CC(CF3)O* → CF3C(O)CC(CF)O* + F*", "times": "2", "rev-vdW-DF2": [0.03, 0.8, 5.1, 6.5, 7.5], "r²SCAN+rVV10": [-0.21, 0.7, 6.1, 7.3, 8.2], "optB88-vdW": [0.0, 0.75, 5.6, 7.0, 7.9], "RPBE": [0.19, 0.92, 3.8, 5.4, 6.6], "bonds_at_the_saddle": "C–F 2.04 Å", "log10_prefactor": 13.5}, {"step": "CF3C(O)CC(CF)O* → CF2C(O)CC(CF)O* + F*", "times": "2", "rev-vdW-DF2": [0.55, 0.79, 4.9, 6.4, 7.4], "r²SCAN+rVV10": [0.44, 0.79, 5.0, 6.4, 7.4], "optB88-vdW": [0.51, 0.75, 5.4, 6.7, 7.7], "RPBE": [0.67, 0.93, 3.4, 5.1, 6.3], "bonds_at_the_saddle": "C–F 2.06 Å", "log10_prefactor": 13.3}, {"step": "CF2C(O)CC(CF)O* → CF2C(O)CCO* + CF*", "times": "2", "rev-vdW-DF2": [0.09, 0.93, 3.5, 5.2, 6.3], "r²SCAN+rVV10": [0.1, 0.83, 4.5, 6.0, 7.0], "optB88-vdW": [0.05, 0.95, 3.2, 4.9, 6.1], "RPBE": [-0.14, 1.17, 0.9, 3.0, 4.4], "bonds_at_the_saddle": "C–C 2.13 Å", "log10_prefactor": 13.3}, {"step": "CF2C(O)CCO* → CFC(O)CCO* + F*", "times": "2", "rev-vdW-DF2": [-0.16, 0.58, 7.0, 8.1, 8.8], "r²SCAN+rVV10": [-0.4, 0.51, 7.8, 8.8, 9.4], "optB88-vdW": [-0.17, 0.56, 7.3, 8.3, 9.0], "RPBE": [-0.02, 0.69, 5.9, 7.2, 8.1], "bonds_at_the_saddle": "C–F 2.15 Å", "log10_prefactor": 13.2}, {"step": "CFC(O)CCO* → CFCO* + CCO*", "times": "2", "rev-vdW-DF2": [0.15, 0.59, 7.2, 8.3, 9.0], "r²SCAN+rVV10": [-0.03, 0.57, 7.4, 8.4, 9.2], "optB88-vdW": [0.21, 0.58, 7.3, 8.3, 9.1], "RPBE": [0.16, 0.61, 7.0, 8.1, 8.9], "bonds_at_the_saddle": "C–C 2.25 Å", "log10_prefactor": 13.5}, {"step": "CFCO* → CCO* + F*", "times": "2", "rev-vdW-DF2": [-1.49, 0.33, 9.9, 10.5, 11.0], "r²SCAN+rVV10": [-1.73, 0.44, 8.7, 9.6, 10.2], "optB88-vdW": [-1.6, 0.22, 11.0, 11.5, 11.8], "RPBE": [-1.52, 0.25, 10.7, 11.2, 11.6], "bonds_at_the_saddle": "C–F 1.78 Å", "log10_prefactor": 13.4}, {"step": "CCO* → CO* + C*", "times": "4", "rev-vdW-DF2": [1.94, 2.43, -12.3, -7.8, -4.7], "r²SCAN+rVV10": [1.86, 2.45, -12.5, -8.0, -4.9], "optB88-vdW": [2.0, 2.46, -12.5, -8.1, -4.9], "RPBE": [2.12, 2.56, -13.6, -8.9, -5.7], "bonds_at_the_saddle": "C–C 2.06 Å", "log10_prefactor": 13.6}, {"step": "CO* → CO(g)", "times": "4", "rev-vdW-DF2": [0.93, 0.93, 6.4, 7.9, 9.0], "r²SCAN+rVV10": [1.14, 1.14, 4.1, 6.1, 7.4], "optB88-vdW": [0.86, 0.86, 7.1, 8.5, 9.5], "RPBE": [0.47, 0.47, 11.2, 11.9, 12.4], "log10_prefactor": 16.1}, {"step": "2 C* → C2*", "times": "7/4", "note": "Its top isn't a converged saddle, but is held where a learned potential's was.", "rev-vdW-DF2": [-3.13, 0.0, 13.0, 13.1, 13.1], "r²SCAN+rVV10": [-3.19, 0.0, 13.0, 13.1, 13.1], "optB88-vdW": [-3.19, 0.0, 13.0, 13.1, 13.1], "RPBE": [-3.19, 0.0, 13.0, 13.1, 13.1], "log10_prefactor": 13.1}, {"step": "C* + F* → CF*", "times": "1/2", "rev-vdW-DF2": [-0.65, 1.08, 1.9, 3.9, 5.3], "r²SCAN+rVV10": [-0.35, 1.31, -0.6, 1.9, 3.6], "optB88-vdW": [-0.61, 1.09, 1.8, 3.8, 5.2], "RPBE": [-0.87, 0.99, 2.9, 4.7, 6.0], "bonds_at_the_saddle": "C–F 2.08 Å", "log10_prefactor": 13.4}, {"step": "CF* + F* → CF2*", "times": "5/2", "rev-vdW-DF2": [0.32, 1.01, 2.7, 4.6, 5.9], "r²SCAN+rVV10": [0.57, 1.21, 0.6, 2.8, 4.4], "optB88-vdW": [0.33, 0.99, 2.9, 4.8, 6.1], "RPBE": [0.17, 0.96, 3.2, 5.0, 6.3], "bonds_at_the_saddle": "F–C 2.03 Å", "log10_prefactor": 13.5}, {"step": "CF2* + F* → CF3*", "times": "5/2", "rev-vdW-DF2": [-0.24, 0.25, 10.0, 10.5, 10.8], "r²SCAN+rVV10": [-0.04, 0.32, 9.3, 9.9, 10.3], "optB88-vdW": [-0.23, 0.24, 10.2, 10.6, 11.0], "RPBE": [-0.44, 0.2, 10.6, 11.0, 11.2], "bonds_at_the_saddle": "C–F 2.24 Å", "log10_prefactor": 12.7}, {"step": "CF3* + F* → CF4*", "times": "5/2", "rev-vdW-DF2": [-0.23, 1.59, -3.1, -0.1, 2.0], "r²SCAN+rVV10": [0.05, 1.81, -5.4, -2.0, 0.3], "optB88-vdW": [-0.13, 1.61, -3.3, -0.3, 1.8], "RPBE": [-0.73, 1.25, 0.5, 2.9, 4.5], "bonds_at_the_saddle": "F–C 2.14 Å", "log10_prefactor": 13.9}, {"step": "CF4* → CF4(g)", "times": "5/2", "rev-vdW-DF2": [0.13, 0.13, 13.0, 13.1, 13.1], "r²SCAN+rVV10": [0.2, 0.2, 12.9, 13.1, 13.1], "optB88-vdW": [0.2, 0.2, 13.0, 13.1, 13.1], "RPBE": [-0.08, 0.0, 13.0, 13.1, 13.1], "log10_prefactor": 14.3}, {"step": "F* + H* → HF*", "times": "2", "rev-vdW-DF2": [0.23, 1.08, 2.9, 4.8, 6.2], "r²SCAN+rVV10": [0.61, 1.38, -0.3, 2.2, 4.0], "optB88-vdW": [0.25, 1.1, 2.7, 4.7, 6.1], "RPBE": [-0.12, 0.96, 4.2, 5.9, 7.2], "bonds_at_the_saddle": "F–H 1.49 Å", "log10_prefactor": 14.4}, {"step": "HF* → HF(g)", "times": "2", "rev-vdW-DF2": [0.15, 0.15, 11.9, 12.1, 12.2], "r²SCAN+rVV10": [0.2, 0.2, 11.4, 11.6, 11.8], "optB88-vdW": [0.17, 0.17, 11.7, 11.9, 12.0], "RPBE": [0.02, 0.02, 13.0, 13.1, 13.1], "log10_prefactor": 13.4}, {"step": "Cu* → Cu(s)", "reaction_energy_eV": {"rev-vdW-DF2": -0.81, "r²SCAN+rVV10": -0.97, "optB88-vdW": -0.76, "RPBE": -0.7}}]}, {"dose": "N2O", "sum": "7 N2O(g) + 7/4 C2* → 7/2 CO2(g) + 7 N2(g)", "steps": [{"step": "N2O(g) → N2O*", "times": "7", "rev-vdW-DF2": [-0.15, 0.0, 5.1, 5.0, 5.0], "r²SCAN+rVV10": [-0.22, 0.0, 5.1, 5.0, 5.0], "optB88-vdW": [-0.2, 0.0, 5.1, 5.0, 5.0], "RPBE": [0.1, 0.1, 2.6, 3.0, 3.3]}, {"step": "N2O* → N2* + O*", "times": "7", "rev-vdW-DF2": [-1.95, 0.28, 8.3, 8.7, 9.0], "r²SCAN+rVV10": [-2.28, 0.14, 9.8, 10.0, 10.1], "optB88-vdW": [-2.05, 0.26, 8.5, 8.9, 9.2], "RPBE": [-1.7, 0.76, 3.2, 4.5, 5.4], "bonds_at_the_saddle": "N–O 1.31 Å", "log10_prefactor": 11.2}, {"step": "N2* → N2(g)", "times": "7", "rev-vdW-DF2": [0.07, 0.07, 12.5, 12.5, 12.5], "r²SCAN+rVV10": [0.1, 0.1, 12.2, 12.2, 12.2], "optB88-vdW": [0.1, 0.1, 12.2, 12.2, 12.2], "RPBE": [-0.06, 0.0, 13.0, 13.1, 13.1], "log10_prefactor": 13.1}, {"step": "C2* + O* → CCO*", "times": "7/2", "rev-vdW-DF2": [-1.55, 1.54, -3.0, -0.2, 1.8], "r²SCAN+rVV10": [-1.17, 1.84, -6.2, -2.8, -0.4], "optB88-vdW": [-1.55, 1.54, -3.0, -0.2, 1.8], "RPBE": [-2.01, 1.5, -2.5, 0.2, 2.2], "bonds_at_the_saddle": "C–O 1.82 Å", "log10_prefactor": 13.4}, {"step": "CCO* + O* → CC(O)O*", "times": "7/2", "rev-vdW-DF2": [0.86, 1.18, 0.2, 2.4, 3.9], "r²SCAN+rVV10": [1.08, 1.3, -1.1, 1.3, 3.0], "optB88-vdW": [0.9, 1.21, -0.1, 2.1, 3.6], "RPBE": [0.78, 1.28, -0.9, 1.5, 3.1], "bonds_at_the_saddle": "C–O 1.79 Å", "log10_prefactor": 12.8}, {"step": "CC(O)O* → CO2* + C*", "times": "7/2", "rev-vdW-DF2": [0.43, 0.76, 5.6, 7.0, 8.0], "r²SCAN+rVV10": [0.47, 0.78, 5.4, 6.9, 7.9], "optB88-vdW": [0.41, 0.75, 5.7, 7.1, 8.1], "RPBE": [0.1, 0.69, 6.3, 7.6, 8.5], "bonds_at_the_saddle": "C–C 2.13 Å", "log10_prefactor": 13.7}, {"step": "CO2* → CO2(g)", "times": "7/2", "rev-vdW-DF2": [0.14, 0.14, 12.6, 12.7, 12.8], "r²SCAN+rVV10": [0.21, 0.21, 11.9, 12.1, 12.2], "optB88-vdW": [0.19, 0.19, 12.1, 12.3, 12.4], "RPBE": [-0.08, 0.0, 13.0, 13.1, 13.1], "log10_prefactor": 14.0}, {"step": "2 C* → C2*", "times": "7/4", "values": "as above"}]}]}, "competing_reactions": {"fastest_steps_of_each_reactant_and_ligand": {"Cu(hfac)2*": [{"step": "Cu(hfac)2* → Cu(hfac)* + hfac*", "values": "as above"}, {"step": "Cu(hfac)2* + O* → Cu(CF3C(O)CC(CF3)O)(hfac)* + OH*", "rev-vdW-DF2": [-0.21, 0.78, 6.2, 7.3, 8.2], "r²SCAN+rVV10": [-0.43, 0.73, 6.7, 7.8, 8.6], "optB88-vdW": [-0.12, 0.82, 5.8, 7.0, 7.9], "RPBE": [0.36, 1.37, -0.1, 2.2, 3.8], "bonds_at_the_saddle": "C–H 1.42 Å, H–O 1.24 Å", "log10_prefactor": 14.2}, {"step": "Cu(hfac)2* + H* → Cu(hfac)* + Hhfac*", "rev-vdW-DF2": [0.15, 5.1, 6.6, 7.7], "r²SCAN+rVV10": [0.53, 1.07, 2.7, 4.6, 6.0], "optB88-vdW": [0.25, 0.87, 4.8, 6.3, 7.4], "RPBE": [-0.54, 0.67, 6.9, 8.1, 8.9], "bonds_at_the_saddle": "Cu–O 2.40 Å, O–H 1.35 Å", "log10_prefactor": 14.0}, {"step": "Cu(hfac)2* → Cu(hfac)2(g)", "rev-vdW-DF2": [1.65, 1.65, 0.3, 3.3, 5.3], "r²SCAN+rVV10": [2.08, 2.08, -4.2, -0.5, 2.1], "optB88-vdW": [2.04, 2.04, -3.8, -0.1, 2.4], "RPBE": [-0.42, 0.0, 13.0, 13.1, 13.1], "log10_prefactor": 17.8}], "N2O*": [{"step": "N2O* → N2O(g)", "rev-vdW-DF2": [0.15, 0.15, 12.8, 12.9, 13.0], "r²SCAN+rVV10": [0.22, 0.22, 12.1, 12.3, 12.5], "optB88-vdW": [0.2, 0.2, 12.3, 12.5, 12.6], "RPBE": [-0.1, 0.0, 13.0, 13.1, 13.1], "log10_prefactor": 14.3}, {"step": "N2O* → N2* + O*", "values": "as above"}, {"step": "N2O* → NO* + N*", "rev-vdW-DF2": [0.86, 1.39, -3.2, -0.8, 0.9], "r²SCAN+rVV10": [0.58, 1.24, -1.7, 0.4, 2.0], "optB88-vdW": [0.89, 1.41, -3.4, -1.0, 0.8], "RPBE": [1.51, 1.96, -9.3, -5.8, -3.4], "bonds_at_the_saddle": "N–N 2.27 Å", "log10_prefactor": 11.4}], "hfac*": [{"step": "hfac* + O* → CF3C(O)CC(CF3)O* + OH*", "rev-vdW-DF2": [-0.19, 0.71, 6.3, 7.3, 8.1], "r²SCAN+rVV10": [-0.28, 0.77, 5.6, 6.7, 7.6], "optB88-vdW": [-0.12, 0.77, 5.6, 6.8, 7.6], "RPBE": [0.05, 0.87, 4.5, 5.9, 6.8], "bonds_at_the_saddle": "C–H 1.35 Å, H–O 1.30 Å", "log10_prefactor": 13.5}, {"step": "hfac* → CF2C(O)CHC(CF3)O* + F*", "rev-vdW-DF2": [0.14, 0.92, 3.3, 4.9, 6.0], "r²SCAN+rVV10": [-0.16, 0.85, 4.0, 5.5, 6.5], "optB88-vdW": [0.12, 0.87, 3.8, 5.3, 6.4], "RPBE": [0.69, 1.33, -1.2, 1.2, 2.9], "bonds_at_the_saddle": "C–F 1.93 Å", "log10_prefactor": 13.0}, {"step": "hfac* → CF3C(O)CC(CF3)O* + H*", "values": "as above"}]}, "the_precursor_alone": {"about": "One dose and purge of the precursor on the clean face at 400 °C, in rev-vdW-DF2's simulation.", "gases_given_off_less_taken_up_per_nm2": {"Cu(hfac)2(g)": -2.0, "HF(g)": 1.2, "Hhfac(g)": 1.1, "C2H2(g)": 0.13, "H2(g)": 0.056, "C2H4(g)": 0.018}, "left_on_each_nm2": {"CF3C(O)CC(CF3)O*": 2.5, "F*": 0.67, "CCO*": 0.62}, "one_of_its_routes": "Cu(hfac)2(g) → Cu(s) + Hhfac(g) + CF3C(O)CC(CF3)O*", "steps": [{"step": "Cu(hfac)2(g) → Cu(hfac)2*", "values": "as above"}, {"step": "Cu(hfac)2* → Cu(hfac)* + hfac*", "values": "as above"}, {"step": "Cu(hfac)* → Cu* + hfac*", "values": "as above"}, {"step": "hfac* → CF3C(O)CC(CF3)O* + H*", "values": "as above"}, {"step": "hfac* + H* → Hhfac*", "rev-vdW-DF2": [0.1, 0.88, 4.4, 6.0, 7.1], "r²SCAN+rVV10": [0.54, 1.17, 1.4, 3.5, 5.0], "optB88-vdW": [0.1, 0.91, 4.1, 5.8, 6.9], "RPBE": [-0.38, 0.68, 6.5, 7.8, 8.6], "bonds_at_the_saddle": "O–H 1.37 Å", "log10_prefactor": 13.7}, {"step": "Hhfac* → Hhfac(g)", "rev-vdW-DF2": [0.47, 0.47, 12.9, 13.1, 13.1], "r²SCAN+rVV10": [0.67, 0.67, 10.7, 11.8, 12.5], "optB88-vdW": [0.66, 0.66, 10.8, 11.9, 12.6], "RPBE": [-0.35, 0.0, 13.0, 13.1, 13.1], "log10_prefactor": 17.2}, {"step": "Cu* → Cu(s)", "values": "as above"}]}, "by_thermodynamics": {"about": "Each reactant's most favourable overall reaction by itself or with the film, whatever its rate, among the calculated solids and this network's gases, by rev-vdW-DF2's free energy at 300 °C.", "Cu(hfac)2": {"reaction": "Cu(hfac)2(g) → Cu(s) + 11/2 C(s) + 5/2 CF4(g) + 2 CO2(g) + 2 HF(g)", "electronic energy, and free energy at 200, 300 and 400 °C with each gas at 1 bar, in eV": {"rev-vdW-DF2": [-4.89, -8.8, -9.55, -10.29], "r²SCAN+rVV10": [-4.57, -8.49, -9.24, -9.98], "optB88-vdW": [-4.75, -8.67, -9.42, -10.16], "RPBE": [-5.14, -9.05, -9.8, -10.54]}, "agreement": "The functionals agree on the sign at 300 °C, where they differ by up to 0.56 eV, or 6% of its mean size."}, "N2O": {"reaction": "2 Cu(s) + N2O(g) → Cu2O(s) + N2(g)", "electronic energy, and free energy at 200, 300 and 400 °C with each gas at 1 bar, in eV": {"rev-vdW-DF2": [-1.69, -1.74, -1.75, -1.75], "r²SCAN+rVV10": [-1.89, -1.95, -1.95, -1.96], "optB88-vdW": [-1.97, -2.03, -2.03, -2.04], "RPBE": [-1.39, -1.45, -1.45, -1.46]}, "agreement": "The functionals agree on the sign at 300 °C, where they differ by up to 0.58 eV, or 32% of its mean size."}}, "decomposition_in_the_gas": {"method": "Single points in Gaussian bases in our DFT code, on PBE0-D3(BJ) structures, for the single steps that a search with the learned potential OrbMol-v2 found likeliest. Saddles have transition-state theory's rates, and bonds that break without one a ceiling, from rejoining at every collision. The rates are for 10 Pa of the vapour in 100 Pa of N2, and are forward ones alone, so less is lost where the products rejoin. Surfaces, chains and routes of several steps aren't counted, and can be far faster. Against 5 measured rates of silanes' and aluminium alkyls' eliminations at high pressure, the rates were off by a mean factor of 18.1 in ωB97M-V, 19.8 in PBE0-D3(BJ) and 86.0 in r²SCAN-D4. As free-energy barriers, in ωB97M-V, 8 differences between them of over 0.2 eV (0.68 on average) were 29% off, and 100% had the right sign. So ωB97M-V missed our pass mark (tenfold, with differences under 50% off and 85% right in sign). No transition metal's rate was checked, nor the slowing at low pressure. These rates aren't in the simulation.", "Cu(hfac)2": {"fastest_at_400_°C": "Cu(hfac)2 → Cu(hfac) + hfac", "log10 of a ceiling on the calculated channels' forward rate per second at 200, 300 and 400 °C": {"ωB97M-V": [-12.0, -6.1, -2.0], "PBE0-D3(BJ)": [-12.3, -6.5, -2.4], "r²SCAN-D4": [-9.9, -5.6, -2.3], "ωB97M(2)": [-8.6, -3.4, 0.3]}}, "N2O": {"fastest_at_400_°C": "N2O → N2 + O", "doubts": ["Some of these results are doubtful; see the notes after them."], "log10 of a ceiling on the calculated channels' forward rate per second at 200, 300 and 400 °C": {"ωB97M-V": [-8.2, -5.2, -3.2], "PBE0-D3(BJ)": [-12.3, -8.5, -5.9], "r²SCAN-D4": [-14.2, -10.2, -7.3], "ωB97M(2)": [-8.5, -5.5, -3.4], "CCSD(T)": [-7.4, -4.6, -2.6]}, "notes_on_the_results": {"doubts": ["The fastest channel, N2O → N2 + O, needs a change of spin, so its real rate may be lower by many powers of ten."]}}}}, "simulated_growth": {"about": "Simulated every 25 °C. Growth is the metal's atoms a nm² in the last cycle, and counts from 0.15. It's unlimited, as in chemical vapour deposition, if it's over 30 or if a dose of the precursor by itself still deposits over a quarter as much after 200 to 1,900 s of it, on the shared steps, which lack any traps or routes that this cycle's add. That deposit may then still be changing, by tenfold or more. What one reactant deposits otherwise is named at about that share, and etching is a net loss of the metal. Such rates assume an endless supply of gas. Self-limited growth needn't be saturated, since the cycle may clear the residues that stop a reactant by itself. A window is where growth is self-limited, the metal's share of the deposit is within 9 at.% of the film's, the precursor doesn't go on depositing with its residues, and no foreign solid is named. One is named only if it's favoured at the end of every dose (in unlimited growth, of the precursor's), among the elements and the incomplete set of compounds, nearly all binary, that were calculated. The face also has to hold over one atom a nm² of each of its foreign elements, even if only in whole ligands, so a solid may be favoured within a window too. Of several, the one that gains most for each of its atoms is named, though another may be more stable. Wherever growth passed those tests as self-limited, up to five cycles were also run with the precursor's dose 100 times as long, and likewise with that of any co-reactant with Al or Zn. The precursor's part of a deposit is its metal, and that co-reactant's is all the rest. Unless that part was then under 4.5 atoms a nm², or under 7.5 times the usual growth, whole runs followed with the dose 10 and 100 times as long, and one that swings gives its mean. A rise from one length to the next is steep if each usual dose's length adds over 0.15 atoms a nm², and over a quarter of the usual growth. Growth doesn't count as self-limited where that part passes 45 atoms a nm² (80 for the precursor on a metal, with a co-reactant of Si or B, or with one of Al or Zn where the precursor alone deposits under 0.15) with or after a steep rise, even if it then levels off. Where the hundredfold dose gave under 45, but over 13.5 and over 22.5 times the usual growth, a dose 1,000 times as long was run too, which counts only if its own rise is steep. All those runs start from the clean face, which a longer dose can poison sooner, so a rise can be missed. The amounts are given up to 400 °C, and not for the further runs. All four functionals put every checked deposition from a halide, a carbonyl or RuO4 too far uphill, by about half of its enthalpy's mean size, so a lack of growth, or etching, may be false even where they agree.", "doubt": "As the precursor lands, a ligand already lets go of much of its hold on the metal, so its binding includes that, and its first barriers aren't those of the whole molecule. Whether a search finds such a form is partly chance, and can make similar precursors' binding differ by over 2 eV. The precursor's carbon has no sink in the model's main runs, so any that stays shuts the face, and limits the growth by assumption. A lack of deposition by the precursor alone, or a window's upper end, is therefore no sign that it's stable. In the other limit, if its carbon can also become graphite with no barrier, which may be too easy, the precursor alone still stops up to 650 °C in rev-vdW-DF2. Other residues, or fragments that don't reach bare C, can still shut the face, so that is no sign of stability either. Near or below the simulated amounts of O*, DFT's layers rebuild the face or react, so their saturation is unsure, and a real face may go on reacting.", "rev-vdW-DF2": {"outcomes": {"50 to 275 °C": "no growth of Cu, with solid C favoured", "300 to 350 °C": "no growth of Cu, with solid CuO favoured", "375 to 475 °C": "no growth of Cu, with solid Cu2O favoured", "500 to 625 °C": "no growth of Cu", "650 °C": "self-limited growth"}, "°C": [100, 150, 200, 250, 300, 350, 400], "Cu in a cycle": [0, 0, 0, 0, 0, 0, 0], "Cu from the precursor alone, with no sink for its carbon": [0, 0, 0, 0, 0, 0, 0], "Cu from the precursor alone, if its residues can form solids, and its carbon graphite, with no barrier": [0, 0, 0, 0, 0, 0, 0], "C left in broken ligands by its first dose": [3.1, 10, 14, 14, 14, 14, 14], "at_400_°C_where_the_cycles_give_no_growth": {"left_on_each_nm2": {"F*": 8.9, "O*": 7.3}, "most_limiting_step": "The face is still slowly filling with F, of which the doses remove less than they bring."}}, "r²SCAN+rVV10": {"outcomes": {"50 to 300 °C": "no growth of Cu, with solid C favoured", "325 to 550 °C": "no growth of Cu, with solid CuO favoured", "575 to 650 °C": "no growth of Cu"}, "°C": [100, 150, 200, 250, 300, 350, 400], "Cu in a cycle": [0, 0, 0, 0, 0, 0, 0], "Cu from the precursor alone, with no sink for its carbon": [0, 0, 0, 0, 0, 0, 0], "Cu from the precursor alone, if its residues can form solids, and its carbon graphite, with no barrier": [0, 0, 0, 0, 0, 0, 0], "C left in broken ligands by its first dose": [3.9, 11, 14, 14, 12, 11, 10], "at_400_°C_where_the_cycles_give_no_growth": {"left_on_each_nm2": {"F*": 9.4, "O*": 8.8}, "most_limiting_step": "The face is still slowly filling with F, of which the doses remove less than they bring."}}, "optB88-vdW": {"outcomes": {"50 to 250 °C": "no growth of Cu, with solid C favoured", "275 to 350 °C": "no growth of Cu, with solid CuO favoured", "375 to 550 °C": "no growth of Cu, with solid Cu2O favoured", "575 to 650 °C": "no growth of Cu"}, "°C": [100, 150, 200, 250, 300, 350, 400], "Cu in a cycle": [0, 0, 0, 0, 0, 0, 0], "Cu from the precursor alone, with no sink for its carbon": [0, 0, 0, 0, 0, 0, 0], "Cu from the precursor alone, if its residues can form solids, and its carbon graphite, with no barrier": [0, 0, 0, 0, 0, 0, 0], "C left in broken ligands by its first dose": [0.4, 4.8, 12, 14, 14, 14, 13], "at_400_°C_where_the_cycles_give_no_growth": {"left_on_each_nm2": {"F*": 9.1, "O*": 8.0}, "most_limiting_step": "The face is still slowly filling with F, of which the doses remove less than they bring."}}, "RPBE": {"outcomes": {"50 to 650 °C": "no growth of Cu"}, "°C": [100, 150, 200, 250, 300, 350, 400], "Cu in a cycle": [0, 0, 0, 0, 0, 0, 0], "Cu from the precursor alone, with no sink for its carbon": [0, 0, 0, 0, 0, 0, 0], "Cu from the precursor alone, if its residues can form solids, and its carbon graphite, with no barrier": [0, 0, 0, 0, 0, 0, 0], "C left in broken ligands by its first dose": [0, 0, 0, 0, 0, 0, 0], "at_400_°C_where_the_cycles_give_no_growth": {"left_on_each_nm2": {"O*": 0.28, "F*": 0.17}, "most_limiting_step": "Cu(hfac)2* → Cu(hfac)* + hfac*, in the dose and purge of Cu(hfac)2. Its barrier on the bare face is 0.04 eV. Made ten times faster both ways, it raises the growth a few cycles later from 0.00019 to 0.00058, the most of 33 tried that pile up no residue. Over the last 20 of 200 more cycles the mean growth is 0.00036 with that haste, and 0.00016 without."}}, "rev-vdW-DF2, if every adsorbate crowds every other": {"50 to 350 °C": "no growth of Cu, with solid C favoured", "375 to 425 °C": "no growth of Cu, with solid Cu2O favoured", "450 to 600 °C": "no growth of Cu", "625 to 650 °C": "self-limited growth"}}, "one_simulated_cycle": {"about": "Cycle 100 of rev-vdW-DF2's simulation at 650 °C, on each nm². Only the largest amounts are given.", "doses": [{"dose": "Cu(hfac)2", "gases_given_off_less_taken_up": {"CO(g)": 3.9, "CF4(g)": 3.0, "HF(g)": 2.5, "CO2(g)": 2.4, "Cu(hfac)2(g)": -1.2, "CF2O(g)": 0.014}, "left_after_its_purge": {"F*": 1.5, "C2*": 1.2, "CF3C(O)CCO*": 0.12, "CCO*": 0.078}}, {"dose": "N2O", "gases_given_off_less_taken_up": {"N2O(g)": -160, "N2(g)": 160, "O2(g)": 75, "CO2(g)": 2.4, "CO(g)": 0.42, "CF2O(g)": 0.21}, "left_after_its_purge": {"O*": 4.1, "F*": 1.5}}]}, "simulated_window_up_to_400_°C": {"rev-vdW-DF2": "none", "r²SCAN+rVV10": "none", "optB88-vdW": "none", "RPBE": "none", "agreement": "No functional has one.", "rev-vdW-DF2, if every adsorbate crowds every other": "none", "solids_within_a_cycle": "At 650 °C rev-vdW-DF2 favours solid C after Cu(hfac)2, by 1.23 eV an atom. The model keeps such atoms on top, for another dose to remove, so a real film may be less pure, or that solid."}}